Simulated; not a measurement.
{"formula": "LiTbO2", "space_group": "Pnma", "property": "Seebeck coefficient against doping and temperature", "of": {"carriers": "electrons"}, "method": {"name": "Boltzmann equation at a constant relaxation time, on r²SCAN's bands with spin–orbit coupling", "program": "VASP 6.6.1 and BoltzTraP2 26.3.1", "known_error": "In our only tests with gaps over 1 eV in r²SCAN, on three oxides and TiCoSb, whose gaps reach 2.2 eV, it fell short of all 14 measured coefficients, typically by a third."}, "notes": ["The bands are VASP's, with its own PAW files, since our DFT code can't give spin–orbit coupling with the PAW files that we made to hold 4f in the core. So their gap without the coupling can differ from the ground state's.", "BoltzTraP2 interpolated the bands from 161 k-points that symmetry leaves distinct, and misses further points near the edges by about 2 meV.", "Each mass is that of one parabolic band with as many electrons and the same conductivity or Seebeck coefficient.", "The values without an axis are for grains of all orientations side by side.", "While one sign of carrier conducts, the coefficient depends on how the relaxation time changes with energy, and not on its length. The second set of values has scattering in proportion to the density of states, which in doped crystals missed measurements by more, nearly always falling short, and sometimes had the wrong sign.", "Doping only moves the Fermi level in the static crystal's bands, which is crude at 10²¹ per cm³. Phonon drag and polarons are left out, and whether the crystal can be so doped or so heated isn't calculated.", "The remaining notes are on the crystal's structure and ground state.", "Tb is calculated as trivalent, with its 4f electrons held in the core, so their moment and levels are left out. Its PAW file is pslibrary's, regenerated with an added f projector that was set by agreement with VASP.", "Tb's filled 4f level can really lie above the anions' bands, and narrow the gap greatly.", "The gap in r²SCAN is usually too narrow, unless a real 4f level lies inside it."], "caution": "Some of these results are doubtful; see the notes after them.", "structure": {"cell": {"a": 11.23, "b": 3.39, "c": 5.283}, "sites": [["Li", "4c", 0.0657, 0.25, 0.0961], ["Tb", "4c", 0.3596, 0.25, 0.0453], ["O", "4c", 0.0268, 0.25, 0.743], ["O", "4c", 0.2036, 0.25, 0.3029]], "relaxed_in": "r²SCAN", "starting_structure": "a calculated one from the Materials Project"}, "values": {"net_doping_per_cm3": [1e+18, 1e+19, 1e+20, 1e+21], "seebeck_coefficient_microvolt_per_K": {"300 K": [-544, -350, -179, -60], "600 K": [-662, -464, -273, -112], "900 K": [-723, -525, -330, -153]}, "seebeck_coefficient_with_scattering_by_density_of_states_microvolt_per_K": {"300 K": [-452, -258, -95, -42], "600 K": [-575, -378, -195, -75], "900 K": [-647, -449, -258, -101]}, "seebeck_coefficient_by_axis_microvolt_per_K": {"a": {"300 K": [-482, -286, -110, -108], "600 K": [-643, -447, -271, -166], "900 K": [-761, -564, -375, -214]}, "b": {"300 K": [-552, -357, -186, -56], "600 K": [-663, -465, -273, -104], "900 K": [-717, -519, -322, -141]}, "c": {"300 K": [-549, -354, -181, -60], "600 K": [-663, -465, -274, -116], "900 K": [-728, -530, -335, -162]}}, "conductivity_over_relaxation_time_1e18_per_ohm_m_s": {"300 K": [0.027, 0.26, 2.5, 20], "600 K": [0.023, 0.22, 2.2, 19], "900 K": [0.02, 0.2, 2.0, 19]}, "conductivity_over_relaxation_time_by_axis_1e18_per_ohm_m_s": {"a": {"300 K": [0.0077, 0.074, 0.5, 3.2], "600 K": [0.0043, 0.043, 0.38, 3.8], "900 K": [0.0041, 0.041, 0.41, 4.4]}, "b": {"300 K": [0.05, 0.5, 4.8, 39], "600 K": [0.044, 0.44, 4.3, 37], "900 K": [0.04, 0.4, 3.9, 35]}, "c": {"300 K": [0.022, 0.22, 2.1, 16], "600 K": [0.019, 0.19, 1.9, 16], "900 K": [0.018, 0.18, 1.7, 16]}}, "fermi_level_above_the_conduction_band_bottom_eV": {"300 K": [-0.09, -0.03, 0.04, 0.19], "600 K": [-0.26, -0.14, -0.01, 0.17], "900 K": [-0.44, -0.27, -0.08, 0.15]}, "conductivity_mass_in_electron_masses": {"300 K": [1.1, 1.1, 1.1, 1.4], "600 K": [1.3, 1.3, 1.3, 1.5], "900 K": [1.4, 1.4, 1.4, 1.5]}, "seebeck_mass_in_electron_masses": {"300 K": [1.5, 1.5, 1.7, 2.0], "600 K": [1.8, 1.8, 1.9, 2.1], "900 K": [2.0, 2.0, 2.0, 2.1]}, "highest_power_factor_over_relaxation_time_1e10_W_per_m_K2_s": {"300 K": 9.2, "600 K": 24, "900 K": 43}, "doping_at_that_power_factor_per_cm3": {"300 K": 3e+20, "600 K": 6e+20, "900 K": 1e+21}, "seebeck_coefficient_at_that_power_factor_microvolt_per_K": {"300 K": -122, "600 K": -139, "900 K": -153}, "gap_of_these_bands_eV": 5.22}, "ground_state": {"method": "r²SCAN", "program": "our DFT code", "energy_above_hull_meV_per_atom": 0, "magnetic_order_without_4f_moments": "none"}, "notes_on_the_results": {"notes": ["The bands have a gap of 5.22 eV, against a gap of 5.25 eV without spin–orbit coupling. The 4f electrons of Tb are held in the core. That leaves out their moments, which would scatter the carriers, and their levels, which may lie in the gap and trap them.", "Within 0.3 eV of their bottom, the conduction bands have minima at Γ (one valley), at Γ (one valley, 0.06 eV higher) and at Γ (one valley, 0.15 eV higher).", "The highest power factor is sought among the dopings of 10¹⁷ to 10²¹ per cm³ that give the coefficient the carriers' own sign, and leave the Fermi level within 0.5 eV of the gap. At 900 K it is still rising at one of those limits.", "The remaining notes are on the crystal's structure and ground state.", "Only estimates put some other structures of this formula higher, so one may still be lower. They rest on stored DFT results in VASP's r²SCAN, shifted by a fit to the scale of our DFT code's r²SCAN. Only the shift depends on structures that a learned potential relaxed."]}, "run_times": {"this_property": ["VASP, r²SCAN single point, 2 runs (16 atoms): 2.1 min (24 k-points, light settings) and 3.6 min (96 k-points) on 4 vCPUs.", "VASP, r²SCAN single point with band energies (16 atoms, 48 k-points, bands at 108 k-points): 4.1 min on 16 vCPUs (Intel Xeon).", "VASP, r²SCAN+SOC single point with band energies, 3 runs (16 atoms, 48 k-points): from 14 min (bands at 27 k-points) to 29 min (bands at 116 k-points) on 16 vCPUs, summing to 60 min.", "BoltzTraP2, band interpolation and Boltzmann transport (16 atoms, 16 bands, 161 irreducible k-points): 6 s on 4 vCPUs (Intel Xeon).", "BoltzTraP2, band interpolation and search for valleys (16 atoms, 16 bands, 161 irreducible k-points): 3 s on 4 vCPUs (Intel Xeon).", "Together these used 18 vCPU-hours."]}}